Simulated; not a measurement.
{"material": "amorphous SiO₂/largely crystalline HfO₂ with an oxide layer of 50% Sn and 50% W, at 10.9×10¹⁴ cations/cm²", "family": "thinner and thicker dipole layers between amorphous silica and largely crystalline hafnia", "design": {"dopant": "W", "codopant": "Sn", "share": 50, "cations": 12}, "added_cations_1e14_per_cm2": {"Sn": 5.44, "W": 5.44}, "method": "Learned potentials made this structure. NEP89 quenched the two films, and PET-MAD relaxed them, and then, with every mass set to 25 u, melted the middle of the stack at 5000 K, held it at 3200 K for 4.5 ps, cooled it to 1400 K in 9 ps and then to 100 K, and relaxed it. r²SCAN at 500 eV (PAW, Γ point, dipole correction) then relaxed it for up to 12 steps, towards 0.12 eV/Å. Atoms tagged 0 stayed where the potentials put them, and those tagged 2 moved as one body. The undoped stacks' and crystalline oxides' values were calculated beforehand in the DFT code, with the same PAW files. A threshold shift is the vacuum step of a blank, which is the same stack with a layer of HfO₂, less this stack's. The blank's layer has as many cations as this one. What HSE06 adds to the blank is taken from a blank with eight. No cell was tested for whether bonds still join the silica to the hafnia.", "check_against_measurements": "At this dose the method failed its check. With La, Al and Y, mean shifts from the blank were 0.37 V off, where predicting no shift gives 0.29, though the three came out in the measured order. From the stack with no layer, which wasn't the check's zero, they were 0.20 V off. The measured values were interpolated or scaled from other doses, and the other elements and quantities are unchecked at this one. No measured shift was compared for Sn. No measured shift was compared for W.", "limits": "There is no silicon channel, gate metal or fixed charge, and the layer was put at the interface by hand. The potentials have no explicit long-range electrostatics. PET-MAD's energies favour large dipoles more than r²SCAN's do, so it probably exaggerates differences between layers. The slab's free faces can set its gap. The melt's height is fixed by an assumed volume for each oxide, which the added thickness mostly repeats.", "note": "This is one small glass. Its step scatters from glass to glass by 0.6 to 1.2 V, depending on the layer, so only the mean of many is a prediction. A state's shares are as the DFT code divides it among the atoms, and another division would give other shares.", "zero_of_the_shifts": "The blank only adds HfO₂ to HfO₂, which should shift nothing, yet its vacuum step lies 0.41 ± 0.05 V from that of the stack with no layer, for an unknown cause. So the zero of these shifts is unsure by about that much, and those from the blank were mostly more negative than the measured ones.", "threshold_shift_of_all_cells_V": {"mean": -0.424, "standard_error": 0.084, "cells": 115, "mean_from_the_stack_with_no_layer": -0.031}, "left_out_of_the_mean_because": "the gap was under 0.2 eV", "r2SCAN": {"vacuum_step_hafnia_less_silica_eV": -2.046, "slab_gap_eV": 0.029, "highest_filled_state_shares": {"Si": 0.03, "O": 0.96, "Hf": 0.0, "Sn": 0.01, "W": 0.0}, "lowest_empty_state_shares": {"Si": 0.0, "O": 0.95, "Hf": 0.05, "Sn": 0.0, "W": 0.0}, "threshold_shift_V": -0.204, "largest_force_left_eV_per_angstrom": 0.517, "dopants": {"Sn": {"effective_coordination_number": 4.82, "oxygen_bond_angstrom": 2.07, "share_of_its_oxygens_on_Si": 0.28, "share_of_its_oxygens_on_Hf": 0.4}, "W": {"effective_coordination_number": 4.44, "oxygen_bond_angstrom": 1.842, "share_of_its_oxygens_on_Si": 0.0, "share_of_its_oxygens_on_Hf": 0.61}}, "Si_O_Si_bridges": 44, "oxygens_on_one_Si": 8, "O_O_bonds": 0}, "structure_from_the_learned_potentials": {"cell_angstrom": [10.5, 10.5, 32.0], "elements": "Si O O O O Si Si O O O Si O Si O O Si Si O Si Si O O O O O O O Si O O Si O O O O O O O Si O Si Si O O Si O Si O O O O Si O O O O Si O O O Si O O Si O O Si O O Si Si Si O Hf Hf O O O O O O O O Hf O Hf O O O O O Hf O Hf O Hf O O O O O Hf Hf O O Hf Hf O O O O O Hf Hf O O O O Hf Hf O O O O Hf Hf O O O O Hf Hf O O Hf Hf O Hf Hf O O O Hf O O Sn O O O O O O O O O Sn O O W W W O O O O W O O Sn Sn O O O O W O O O O O Sn O O O W Sn", "tags": "000001011011011100101010101100101100001101100101011011011110000110100100221222121111112221212121122121112212111222111122122112111222222112212211111111111111111111111111111111111111111111", "positions_angstrom": [[2.89, 8.423, 5.917], [7.888, 6.806, 6.265], [8.286, 2.009, 7.244], [9.665, 8.575, 5.769], [4.387, 8.602, 5.342], [8.504, 0.397, 13.597], [6.776, 9.222, 8.798], [4.222, 3.424, 9.903], [0.143, 4.74, 12.922], [8.072, 8.752, 7.935], [0.366, 9.771, 12.365], [8.834, 7.303, 10.682], [1.938, 3.24, 6.984], [7.285, 0.014, 9.599], [5.391, 1.702, 15.711], [9.06, 5.797, 10.042], [1.843, 8.073, 8.458], [3.144, 2.26, 6.504], [7.979, 6.656, 11.972], [1.388, 6.0, 6.459], [6.136, 1.978, 10.706], [4.971, 0.527, 5.752], [2.008, 9.536, 12.361], [1.742, 9.541, 5.56], [0.004, 5.186, 10.352], [8.966, 5.626, 8.453], [4.206, 5.77, 15.168], [6.926, 2.338, 15.539], [0.643, 9.047, 7.917], [0.4, 2.81, 6.68], [0.454, 1.38, 10.248], [2.182, 4.626, 6.221], [4.116, 8.047, 11.61], [7.869, 1.638, 14.425], [7.006, 9.18, 5.507], [5.868, 2.868, 6.196], [1.496, 6.551, 7.99], [10.315, 5.756, 6.161], [2.511, 8.133, 11.636], [6.115, 8.163, 9.821], [8.16, 8.385, 6.34], [6.824, 0.561, 11.051], [8.024, 0.706, 12.073], [10.125, 0.452, 6.289], [8.85, 5.644, 6.83], [2.095, 1.591, 10.197], [0.329, 9.528, 6.379], [2.051, 8.152, 10.046], [4.987, 1.571, 8.256], [10.387, 2.661, 11.101], [2.047, 6.857, 12.489], [9.874, 1.693, 7.261], [0.092, 10.469, 10.917], [5.795, 9.977, 11.694], [2.157, 7.042, 5.482], [6.582, 7.418, 12.244], [5.636, 8.392, 11.359], [2.107, 4.01, 11.213], [10.271, 8.313, 12.599], [5.635, 9.435, 7.672], [4.702, 1.822, 6.663], [6.578, 3.609, 8.558], [3.113, 8.473, 7.534], [0.505, 4.142, 11.49], [10.126, 0.275, 13.43], [1.97, 3.516, 8.569], [2.644, 3.125, 9.987], [10.328, 1.296, 8.746], [8.047, 4.34, 6.366], [5.524, 2.651, 9.371], [7.188, 3.207, 7.088], [5.518, 9.542, 6.058], [3.539, 2.082, 24.831], [0.038, 0.612, 26.224], [1.379, 6.826, 19.823], [7.034, 2.082, 24.835], [5.283, 4.569, 26.6], [5.289, 7.01, 26.651], [5.399, 8.746, 22.889], [5.29, 9.819, 26.597], [10.235, 2.711, 20.57], [10.324, 7.825, 15.281], [9.093, 0.379, 22.378], [3.757, 7.693, 22.178], [5.934, 9.287, 18.017], [8.719, 7.163, 21.292], [0.035, 4.61, 24.643], [0.033, 7.333, 24.838], [0.044, 9.861, 24.639], [7.064, 3.314, 20.658], [1.791, 9.816, 26.595], [5.956, 5.467, 16.194], [3.536, 4.61, 24.645], [3.304, 4.487, 22.425], [0.036, 2.084, 24.837], [6.996, 4.703, 22.542], [1.926, 8.553, 23.02], [3.537, 7.331, 24.841], [8.784, 4.569, 26.599], [2.437, 6.191, 21.469], [7.041, 7.329, 24.832], [0.804, 3.203, 19.05], [7.111, 9.798, 22.531], [6.539, 1.023, 21.868], [1.791, 1.758, 26.647], [3.539, 0.612, 26.222], [5.083, 2.226, 20.977], [8.782, 7.014, 26.658], [2.678, 7.659, 18.117], [3.567, 10.242, 18.198], [8.402, 3.266, 22.941], [3.543, 9.856, 24.64], [7.037, 5.863, 26.228], [8.785, 3.199, 25.126], [5.266, 3.402, 22.814], [1.585, 4.982, 19.141], [8.762, 9.189, 17.23], [1.809, 3.516, 23.122], [7.036, 0.614, 26.226], [8.786, 8.449, 25.123], [3.907, 0.52, 20.718], [1.784, 4.566, 26.599], [8.79, 9.822, 26.591], [4.793, 6.05, 22.629], [3.876, 2.148, 17.506], [1.786, 8.447, 25.123], [0.054, 8.118, 21.031], [1.173, 0.321, 21.217], [10.459, 2.006, 17.557], [5.284, 1.762, 26.653], [5.286, 3.201, 25.126], [5.29, 8.447, 25.124], [1.78, 7.008, 26.653], [7.037, 9.859, 24.642], [0.032, 5.862, 26.229], [8.62, 2.016, 21.432], [3.378, 3.133, 21.002], [1.787, 3.2, 25.123], [3.534, 5.861, 26.231], [1.0, 9.763, 18.698], [8.784, 1.762, 26.653], [7.038, 4.607, 24.644], [0.189, 9.51, 22.488], [6.988, 5.972, 20.855], [3.179, 3.382, 14.217], [0.245, 8.822, 17.085], [6.892, 4.908, 18.137], [5.173, 6.797, 17.746], [4.864, 7.577, 20.295], [7.648, 2.048, 16.942], [5.394, 2.206, 18.877], [7.88, 9.548, 14.218], [6.543, 7.146, 15.391], [0.645, 10.354, 15.91], [9.239, 4.084, 18.395], [8.301, 7.84, 15.091], [8.694, 6.126, 16.486], [9.83, 5.966, 20.056], [4.198, 8.596, 17.594], [2.368, 10.417, 19.919], [0.987, 1.632, 16.138], [8.05, 1.088, 19.462], [4.013, 8.787, 15.916], [1.503, 5.588, 15.121], [2.888, 1.185, 15.922], [2.916, 4.551, 15.491], [2.336, 1.785, 18.899], [4.751, 4.874, 19.811], [4.029, 1.252, 14.135], [7.362, 2.924, 18.644], [2.041, 3.334, 16.817], [7.745, 7.14, 18.877], [7.943, 5.2, 11.151], [0.035, 7.06, 18.051], [5.73, 6.232, 19.497], [4.347, 4.033, 16.883], [8.811, 8.527, 22.97], [7.619, 8.963, 20.681], [8.504, 5.961, 22.774], [0.375, 2.416, 14.768], [0.406, 6.618, 13.577], [6.759, 3.922, 15.253], [8.684, 6.561, 13.46], [2.65, 8.692, 20.472], [8.964, 5.923, 18.244], [7.655, 9.721, 18.808]]}, "structure_after_r2SCAN": {"cell_angstrom": [10.5, 10.5, 32.0], "elements": "Si O O O O Si Si O O O Si O Si O O Si Si O Si Si O O O O O O O Si O O Si O O O O O O O Si O Si Si O O Si O Si O O O O Si O O O O Si O O O Si O O Si O O Si O O Si Si Si O Hf Hf O O O O O O O O Hf O Hf O O O O O Hf O Hf O Hf O O O O O Hf Hf O O Hf Hf O O O O O Hf Hf O O O O Hf Hf O O O O Hf Hf O O O O Hf Hf O O Hf Hf O Hf Hf O O O Hf O O Sn O O O O O O O O O Sn O O W W W O O O O W O O Sn Sn O O O O W O O O O O Sn O O O W Sn", "tags": "000001011011011100101010101100101100001101100101011011011110000110100100221222121111112221212121122121112212111222111122122112111222222112212211111111111111111111111111111111111111111111", "positions_angstrom": [[2.89, 8.423, 5.917], [7.888, 6.806, 6.265], [8.286, 2.009, 7.244], [9.665, 8.575, 5.769], [4.387, 8.602, 5.342], [8.634, 0.426, 13.478], [6.776, 9.222, 8.798], [4.236, 3.43, 9.906], [0.153, 4.671, 12.913], [8.072, 8.752, 7.935], [0.481, 9.729, 12.282], [8.954, 7.278, 10.709], [1.938, 3.24, 6.984], [7.271, 0.04, 9.556], [5.625, 1.778, 15.578], [9.075, 5.761, 10.039], [1.843, 8.073, 8.458], [3.144, 2.26, 6.504], [8.061, 6.681, 12.002], [1.388, 6.0, 6.459], [6.145, 1.989, 10.713], [4.971, 0.527, 5.752], [2.11, 9.482, 12.352], [1.742, 9.541, 5.56], [-0.023, 5.063, 10.344], [8.966, 5.626, 8.453], [4.406, 5.868, 15.043], [7.149, 2.432, 15.371], [0.643, 9.047, 7.917], [0.4, 2.81, 6.68], [0.506, 1.331, 10.209], [2.182, 4.626, 6.221], [4.204, 7.998, 11.616], [8.048, 1.735, 14.235], [7.006, 9.18, 5.507], [5.868, 2.868, 6.196], [1.496, 6.551, 7.99], [10.315, 5.756, 6.161], [2.603, 8.086, 11.601], [6.19, 8.151, 9.85], [8.16, 8.385, 6.34], [6.853, 0.573, 11.011], [8.12, 0.66, 11.962], [10.125, 0.452, 6.289], [8.85, 5.644, 6.83], [2.142, 1.562, 10.158], [0.329, 9.528, 6.379], [2.105, 8.139, 10.041], [4.987, 1.571, 8.256], [10.422, 2.554, 11.135], [2.129, 6.797, 12.434], [9.874, 1.693, 7.261], [0.203, 10.386, 10.834], [5.84, 9.991, 11.695], [2.157, 7.042, 5.482], [6.692, 7.481, 12.29], [5.712, 8.396, 11.379], [2.113, 3.955, 11.216], [10.354, 8.279, 12.53], [5.635, 9.435, 7.672], [4.702, 1.822, 6.663], [6.578, 3.609, 8.558], [3.113, 8.473, 7.534], [0.513, 4.045, 11.487], [10.246, 0.241, 13.335], [1.97, 3.516, 8.569], [2.664, 3.108, 9.965], [10.328, 1.296, 8.746], [8.047, 4.34, 6.366], [5.529, 2.651, 9.363], [7.188, 3.207, 7.088], [5.518, 9.542, 6.058], [3.938, 2.004, 24.588], [0.437, 0.534, 25.981], [1.59, 6.75, 19.705], [7.433, 2.003, 24.592], [5.683, 4.491, 26.357], [5.688, 6.932, 26.408], [5.761, 8.725, 22.672], [5.689, 9.741, 26.354], [10.636, 2.601, 20.308], [10.642, 7.792, 15.14], [9.424, 0.342, 22.135], [4.076, 7.821, 21.89], [6.275, 9.304, 17.768], [9.022, 7.144, 21.103], [0.434, 4.532, 24.4], [0.432, 7.255, 24.595], [0.443, 9.783, 24.396], [7.42, 3.266, 20.48], [2.19, 9.738, 26.352], [6.136, 5.528, 16.071], [3.935, 4.532, 24.402], [3.712, 4.645, 22.273], [0.436, 2.006, 24.594], [7.472, 4.581, 22.292], [2.281, 8.542, 22.774], [3.936, 7.253, 24.598], [9.184, 4.491, 26.356], [2.752, 6.215, 21.287], [7.44, 7.251, 24.589], [1.081, 3.186, 18.739], [7.453, 9.785, 22.299], [6.81, 1.006, 21.69], [2.19, 1.68, 26.404], [3.938, 0.534, 25.979], [5.347, 2.155, 20.838], [9.182, 6.936, 26.415], [2.778, 7.943, 17.329], [3.912, 10.298, 17.926], [8.862, 3.175, 22.702], [3.942, 9.778, 24.397], [7.436, 5.785, 25.984], [9.184, 3.121, 24.883], [5.661, 3.463, 22.606], [1.876, 4.979, 18.894], [9.2, 9.124, 16.996], [1.865, 3.853, 22.927], [7.435, 0.536, 25.983], [9.185, 8.371, 24.88], [4.246, 0.451, 20.502], [2.183, 4.488, 26.356], [9.19, 9.744, 26.348], [5.057, 6.153, 22.419], [4.157, 2.164, 17.294], [2.185, 8.369, 24.88], [0.347, 8.113, 20.818], [1.569, 0.268, 21.05], [10.719, 1.981, 17.292], [5.684, 1.684, 26.41], [5.685, 3.123, 24.882], [5.689, 8.369, 24.881], [2.18, 6.93, 26.41], [7.436, 9.781, 24.399], [0.431, 5.784, 25.986], [9.007, 1.945, 21.13], [3.591, 3.019, 21.171], [2.186, 3.122, 24.88], [3.933, 5.783, 25.988], [1.299, 9.893, 18.49], [9.184, 1.684, 26.41], [7.437, 4.529, 24.401], [0.525, 9.487, 22.267], [7.296, 5.928, 20.654], [3.495, 3.443, 14.054], [0.838, 8.71, 16.879], [7.088, 4.953, 17.989], [5.237, 6.842, 17.652], [5.278, 7.648, 20.13], [7.902, 2.121, 16.753], [5.63, 2.276, 18.753], [8.026, 9.623, 14.206], [6.903, 7.232, 15.577], [0.982, 10.295, 15.69], [9.469, 4.071, 18.271], [8.61, 7.989, 15.112], [9.112, 6.029, 16.329], [10.136, 5.899, 19.94], [4.552, 8.73, 17.19], [2.665, 10.414, 19.664], [1.272, 1.579, 15.883], [8.33, 1.046, 19.224], [4.601, 9.102, 15.535], [1.688, 5.519, 15.017], [3.166, 1.188, 15.716], [3.164, 4.576, 15.344], [2.662, 1.801, 18.754], [4.958, 4.928, 19.838], [4.321, 1.277, 13.955], [7.608, 2.937, 18.465], [2.305, 3.282, 16.637], [8.041, 7.17, 18.659], [7.931, 5.242, 11.162], [0.302, 7.08, 17.963], [5.986, 6.219, 19.342], [4.564, 4.089, 16.755], [9.156, 8.49, 22.758], [7.96, 8.96, 20.459], [8.886, 5.912, 22.572], [0.704, 2.337, 14.48], [0.495, 6.538, 13.496], [6.96, 4.017, 15.118], [8.796, 6.598, 13.476], [2.952, 8.602, 20.069], [9.263, 5.921, 18.07], [8.038, 9.646, 18.547]]}, "run_times": ["melt and quench of 2 cells with the learned potential PET-MAD, 64 runs (186 atoms): 2,515 to 9,291 s each on 4 vCPUs (AMD EPYC, Intel Xeon).", "r²SCAN relaxation, 127 runs (186 atoms): 167 to 864 s each on 16 vCPUs (AMD EPYC, Intel Xeon).", "HSE06 single point, 4 runs (186 atoms): 613 to 890 s each on 16 vCPUs (AMD EPYC)."]}